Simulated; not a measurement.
{"formula": "VTeSe4", "space_group": "C2/m", "property": "band gap", "method": {"name": "HSE06, without phonons or spin–orbit coupling", "program": "dft", "known_error": "In our tests HSE06 left no gap in two magnets that are measured to have one of about 1 eV or more."}, "notes": ["The calculation keeps the crystal's symmetry, so it could miss a gap that needs orbitals or charges to order, or atoms to pair.", "The remaining notes are on the crystal's structure and ground state.", "Without a U, r²SCAN+rVV10 can turn an insulating sulfide or selenide with moments into a metal, as r²SCAN did GaV₄S₈ in our tests, though most such metals had no gap in HSE06 either.", "r²SCAN+rVV10 can give a metal moments that are too large, or that the real one lacks, and can choose the wrong order."], "caution": "The crystal's structure or ground state is in some doubt; see the notes after the results.", "values": {"band_gap_eV": 0.0}, "structure": {"cell": {"a": 13.504, "b": 3.667, "c": 6.671, "beta": 117.94}, "sites": [["V", "2a", 0, 0, 0], ["Te", "2d", 0, 0.5, 0.5], ["Se", "4i", 0.1305, 0, 0.8197], ["Se", "4i", 0.3788, 0, 0.7317]], "relaxed_in": "r²SCAN+rVV10", "starting_structure": "a calculated one from the Alexandria database"}, "ground_state": {"method": "r²SCAN+rVV10", "program": "dft", "energy_above_hull_meV_per_atom": 24, "band_gap_eV": 0.0, "band_gap_with_spin_orbit_eV": 0.0, "magnetic_order": "ferromagnetic", "kind_of_order_is_decided_in_this_method": false}, "notes_on_the_results": {"notes": ["It isn't counted as a half-metal in HSE06: the majority spin has a gap of 0.31 eV, but the Fermi level lies at or beyond its upper edge.", "The remaining notes are on the crystal's structure and ground state.", "The magnetic order is undecided, since the lowest states are too close to rank with confidence."]}, "run_times": {"this_property": ["HSE06 single point with band energies, 2 runs (6 atoms, 108 k-points, bands at 13 k-points, spin-polarised): 33 to 81 s each on 16 vCPUs.", "PBEsol+U single point, 2 runs (6 atoms, 16 k-points, spin-polarised): 3 to 4 s each on 4 vCPUs (AMD EPYC).", "PBEsol+U search for the lowest filling of the orbitals (6 atoms, 16 k-points, spin-polarised, light settings): 47 s on 4 vCPUs (Intel Xeon).", "Together these used 34 vCPU-minutes."]}}